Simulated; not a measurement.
{"material": "amorphous Al₅₄Hf₂₆Si₁₂Y₈ oxide", "nominal_atomic_percent": {"Al": 20.07, "Hf": 9.67, "O": 62.83, "Si": 4.46, "Y": 2.97}, "how_its_cells_were_made": "The learned potential PET-MAD-S 1.6 cooled 6 melts of about 100 atoms (starting temperature 3700 to 4500 K) at 81 to 99 K/ps, with its pressure corrected to DFT's, to 45% of their starting temperature, and then to 300 K in a few ps. VASP, in r²SCAN+rVV10 without spin, then relaxed each glass's atoms and volume at 0 K. Springs kept the hot anions from pairing. So fast a quench leaves more disorder than a real glass has, and the composition may really crystallise or unmix.", "cell": "Number 2 of 6. One cell's values scatter about the glass's.", "atoms_in_the_cell": {"Al": 19, "Hf": 9, "O": 61, "Si": 5, "Y": 3}, "structure": {"method": "A learned potential's quench, last relaxed in r²SCAN+rVV10 by our DFT code.", "cubic_cell_side_angstrom": 10.518, "positions_angstrom": {"Al": [[7.98, 10.07, 2.53], [9.93, 3.01, 5.5], [7.59, 1.4, 7.62], [7.97, 9.67, 5.81], [2.62, 5.16, 2.62], [6.44, 7.77, 4.57], [1.12, 8.75, 9.69], [2.64, 8.91, 7.05], [7.07, 7.7, 7.92], [1.87, 2.85, 0.5], [10.49, 3.51, 8.43], [9.37, 7.08, 4.65], [8.07, 2.5, 1.4], [3.08, 7.96, 4.68], [7.32, 1.92, 4.5], [10.38, 4.59, 0.8], [5.23, 3.12, 6.2], [4.84, 7.62, 9.11], [2.41, 8.43, 2.17]], "Hf": [[10.39, 0.56, 7.72], [1.07, 5.87, 6.94], [5.07, 6.88, 1.55], [0.02, 0.27, 1.05], [4.45, 5.96, 6.69], [7.82, 9.91, 9.89], [2.57, 3.21, 7.42], [0.46, 10.18, 4.66], [7.99, 5.95, 1.9]], "O": [[8.96, 1.3, 0.47], [4.28, 10.49, 10.51], [3.7, 7.6, 7.77], [8.16, 3.48, 5.15], [3.66, 2.33, 5.97], [4.51, 0.9, 2.48], [5.64, 2.39, 4.51], [9.37, 6.87, 2.94], [0.11, 3.35, 3.97], [3.63, 2.99, 0.45], [6.89, 1.0, 9.25], [8.56, 7.62, 8.81], [6.37, 2.6, 7.37], [2.47, 9.61, 8.83], [10.03, 1.2, 5.67], [8.45, 10.19, 7.68], [1.14, 1.96, 8.19], [6.6, 6.29, 0.5], [6.93, 4.59, 3.16], [1.16, 9.94, 6.65], [4.44, 4.11, 7.74], [2.61, 6.9, 3.08], [7.7, 6.34, 5.02], [10.32, 9.97, 9.53], [3.65, 1.56, 8.56], [7.25, 9.38, 4.05], [2.73, 3.54, 3.38], [6.55, 7.23, 2.87], [1.97, 7.55, 6.01], [3.69, 9.45, 5.72], [2.75, 5.06, 6.12], [6.9, 8.35, 6.31], [9.15, 2.29, 7.9], [9.71, 5.22, 8.29], [0.62, 7.3, 8.82], [6.49, 2.93, 0.8], [1.33, 8.92, 0.9], [1.02, 2.04, 1.93], [3.92, 7.37, 0.01], [9.63, 6.13, 0.25], [9.5, 8.79, 5.26], [1.72, 4.63, 8.53], [5.83, 4.73, 5.62], [7.41, 0.82, 5.83], [2.05, 9.21, 3.71], [8.92, 4.05, 1.6], [8.82, 9.35, 1.07], [0.51, 3.74, 6.63], [6.24, 8.75, 9.13], [4.19, 8.87, 2.12], [6.49, 10.02, 1.28], [7.76, 1.44, 2.88], [1.48, 4.7, 1.41], [4.3, 5.2, 2.14], [1.78, 1.25, 4.25], [10.27, 5.98, 5.55], [1.82, 1.0, 10.51], [9.91, 10.44, 2.99], [4.73, 7.18, 4.96], [0.27, 3.32, 10.2], [5.87, 6.44, 8.13]], "Si": [[4.89, 10.24, 1.47], [7.2, 4.8, 4.74], [9.69, 6.54, 9.2], [3.05, 0.48, 9.58], [1.39, 2.59, 3.42]], "Y": [[4.98, 3.14, 2.3], [5.39, 2.73, 9.41], [3.9, 0.73, 4.61]]}}, "density": {"method": "The volume that VASP's r²SCAN+rVV10 gave after the learned potential's quench.", "known_error": "It was 4% from the measured density (root mean square) in 45 oxide glasses and dense films.", "g_per_cm3": 5.0}, "thermal_conductivity": {"method": "Calculated by the harmonic theory of Allen and Feldman, in r²SCAN+rVV10 without spin, by our plane-wave PAW DFT code. That relaxed the cell's atoms again at its volume, to 0.003 eV/Å, and found its force constants by perturbation theory, at 500 eV and Γ. They were interpolated to 4×4×4 wavevectors, with the long-ranged forces of the Born charges. A mode's diffusivity sums its couplings to the others by the heat flux, and we gave that sum's delta function a Gaussian's standard deviation of 1.4 meV, which is four spacings of the lower half of the modes. The modes have Bose–Einstein statistics, and the structure is frozen at every temperature. Anharmonicity, the long free paths of sound waves, any electrons' heat and a film's interfaces are left out.", "known_error": "It usually reads low, and it failed its check on films. For about 55 bulk oxide glasses at room temperature, it gave a median 0.8 of the measured value, and 0.65 to 1.1 for eight in ten. About a quarter of those were measured as diffusivities, which we multiplied by our own heat capacities. For 19 oxide and nitride films the median was 0.8 too, but that range was 0.5 to 1.6, and it predicted the changes between one laboratory's films no better than assuming none. In–Zn and In–Ga–Zn oxides read 0.45 to 0.75, and no oxide of Hf or Zr could be checked. Other temperatures are nearly unchecked, and the cold values can be much lower still, as Si₃N₄'s was at 100 K.", "at_300_k_w_per_m_k": 0.887, "along_x_y_and_z_at_300_k_w_per_m_k": [0.841, 0.889, 0.931], "by_temperature_w_per_m_k": {"100 K": 0.367, "150 K": 0.552, "200 K": 0.697, "250 K": 0.806, "300 K": 0.887, "400 K": 0.993, "500 K": 1.05, "600 K": 1.09}}, "dielectric_response": {"method": "Perturbation theory in r²SCAN+rVV10 by our DFT code, on a shifted 2×2×2 mesh, with the ions' part from the harmonic modes at Γ. One soft mode can dominate that part in a cell.", "known_error": "These weren't themselves checked against measurements. In 356 oxide cells both constants were a median 2% above those of a method in VASP, whose static constant erred by about 25% against measured oxides. That one was 1.6 to 1.8 times too high for five of nine films with much La or Zr, and only 0.4 to 0.6 of the four highest measured constants, those of Nb₂O₅, SrTa₂O₆, LaLuO₃ and a bismuth borate.", "electronic_dielectric_constant": 3.19, "static_dielectric_constant": 9.89, "mean_born_charges_e": {"Al": 2.85, "Hf": 4.53, "O": -2.01, "Si": 3.33, "Y": 3.69}}, "run_times": ["r²SCAN+rVV10 relaxation, perturbation theory with a field and Allen–Feldman sums in our DFT code (97 atoms): 565 s on 16 vCPUs (AMD EPYC)."]}